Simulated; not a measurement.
{"formula": "CuZn2", "space_group": "Cmcm", "property": "electric field gradients and quadrupole couplings", "method": {"name": "r²SCAN", "program": "dft", "known_error": "In our tests on 74 crystals, 83 quadrupole couplings of various elements lay typically 10% from the measured ones, and within 25% four times in five, though small ones can be far off."}, "notes": ["The gradients are for atoms at rest. Vzz is the tensor's principal value of largest size. A coupling is the size of eQVzz/h, for the isotope's tabulated quadrupole moment Q (Stone, IAEA, INDC(NDS)-0833, 2021)."], "caution": "Some of these results are doubtful; see the notes after them.", "values": {"sites": {"Cu": {"Vzz_1e21_V_per_m2": 0.46, "asymmetry": 0.79, "Vzz_axis": "along a (towards a neighbouring Zn)", "isotope": "63Cu", "quadrupole_coupling_size_MHz": 2.45, "highest_NQR_line_MHz": 1.35}, "Zn": {"Vzz_1e21_V_per_m2": -0.49, "asymmetry": 0.7, "isotope": "67Zn", "quadrupole_coupling_size_MHz": 1.46, "highest_NQR_line_MHz": 0.406}}}, "structure": {"cell": {"a": 8.004, "b": 4.542, "c": 4.258}, "sites": [["Cu", "4c", 0, 0.1697, 0.25], ["Zn", "8g", 0.1632, 0.6758, 0.25]], "relaxed_in": "r²SCAN", "starting_structure": "a calculated one from the Open Quantum Materials Database"}, "ground_state": {"method": "r²SCAN", "program": "dft", "energy_above_hull_meV_per_atom": 26, "magnetic_order": "none"}, "notes_on_the_results": {"notes": ["At Cu, a coarser mesh of k-points changes the gradient by 7%.", "By Löwdin's projections, Cu's d orbitals hold 9.82 electrons, and dxy + dx²−y² − (dxz + dyz)/2 − dz² is 0.00, with z along the axis of Vzz. These counts move charge from anions to cations, so they compare only between sites with like neighbours, and to about 0.03 electron. A positive imbalance makes Vzz more positive, but uneven p orbitals, which aren't counted, often outweigh it.", "At Zn, a coarser mesh of k-points may change the gradient by up to a quarter, or by 0.04 × 10²¹ V/m² where it is small."]}, "run_times": {"this_property": ["r²SCAN single point with electric field gradients (6 atoms, 5,184 k-points): 17 s on 16 vCPUs (AMD EPYC).", "r²SCAN single point with electric field gradients (6 atoms, 2,376 k-points): 31 s on 4 vCPUs (AMD EPYC).", "r²SCAN single point (6 atoms, 1,152 k-points): 25 s on 4 vCPUs (AMD EPYC).", "Together these used 8.3 vCPU-minutes."]}}